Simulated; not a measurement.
{"formula": "C12H13NO3", "space_group": "P2_1", "property": "orbital make-up of the electronic states", "method": {"name": "r²SCAN+rVV10, with Löwdin's projections of the states", "program": "our DFT code", "known_error": "In our tests on 61 crystals, our DFT code and VASP agreed within 0.05 eV on a centre and 1 point on a share nine times in ten, but another choice of orbitals often changes a share by 10 to 60% of itself, and typically moves a centre by 0.1 eV, or by 0.3 for an early metal's d and 0.7 for a metal's p."}, "notes": ["Our DFT code projects the states on free atoms' orbitals, made orthogonal by Löwdin's method, and our own script averages over energy, so counts and shares are approximate.", "A shell's centre is the mean energy of the middle 80% of its filled states, over all its element's atoms, and its marks are the means around their 10% and 90% points. Its count includes its share of the bonds, so a formally empty shell has one too.", "What a shell has below the lowest energy that is counted, as in the 2s bands of N, O and F, is left out, so its count can be short.", "Energies are from the valence-band top, and states are counted down to −12 eV. A shell may have gaps between its marks, so its centre is a mean and needn't be a level. Weight in a distant band can pull a mark far out, and the centre too.", "The shares of the highest filled and the lowest empty state are means over any states that are degenerate with them. Those within 0.3 eV can differ, since a flatter band nearby can outweigh that state.", "The rest of the states lies in shells that aren't named, such as most elements' outer s, or in no orbital, as between the atoms.", "The remaining notes are on the crystal's structure and ground state.", "In a crystal of molecules, the gap in r²SCAN+rVV10 was typically 35 to 45% narrower than by G₀W₀ in our tests."], "values": {"filled_shells": {"C 2p": {"electrons_per_atom": 2.7, "centre_eV": -4.51, "lower_mark_eV": -8.8, "upper_mark_eV": -0.9}, "H 1s": {"electrons_per_atom": 0.7, "centre_eV": -4.86, "lower_mark_eV": -9.1, "upper_mark_eV": -2.3}, "O 2p": {"electrons_per_atom": 4.5, "centre_eV": -3.41, "lower_mark_eV": -7.5, "upper_mark_eV": -0.5}, "N 2p": {"electrons_per_atom": 3.2, "centre_eV": -4.52, "lower_mark_eV": -9.6, "upper_mark_eV": -0.2}}, "shares_within_0.3_eV_of_the_valence_band_top_percent": {"C 2p": 60, "O 2p": 19, "N 2p": 15, "H 1s": 3, "the rest": 2}, "shares_within_0.3_eV_of_the_conduction_band_bottom_percent": {"C 2p": 48, "O 2p": 34, "N 2p": 11, "H 1s": 3, "the rest": 4}, "shares_of_the_highest_filled_state_percent": {"C 2p": 42, "N 2p": 29, "O 2p": 21, "H 1s": 6, "the rest": 1}, "shares_of_the_lowest_empty_state_percent": {"C 2p": 49, "O 2p": 33, "N 2p": 11, "H 1s": 3, "the rest": 3}}, "structure": {"cell": {"a": 7.295, "b": 6.388, "c": 11.036, "beta": 93.79}, "sites": [["C", "2a", 0.0613, 0, 0.4741], ["C", "2a", 0.0836, 0.5179, 0.6332], ["C", "2a", 0.1145, 0.0362, 0.0303], ["C", "2a", 0.1588, 0.1446, 0.2511], ["C", "2a", 0.1624, 0.0543, 0.9108], ["C", "2a", 0.1976, 0.1651, 0.1199], ["C", "2a", 0.2718, 0.7671, 0.2658], ["C", "2a", 0.2838, 0.9869, 0.319], ["C", "2a", 0.2906, 0.2029, 0.88], ["C", "2a", 0.3283, 0.3115, 0.0888], ["C", "2a", 0.3781, 0.9622, 0.544], ["C", "2a", 0.3738, 0.3318, 0.9691], ["H", "2a", 0.0122, 0.923, 0.0538], ["H", "2a", 0.0994, 0.9529, 0.8412], ["H", "2a", 0.1304, 0.7108, 0.259], ["H", "2a", 0.173, 0.2962, 0.2971], ["H", "2a", 0.3251, 0.7639, 0.176], ["H", "2a", 0.3228, 0.2215, 0.7862], ["H", "2a", 0.3747, 0.0974, 0.6042], ["H", "2a", 0.3512, 0.6598, 0.3252], ["H", "2a", 0.3526, 0.8216, 0.5965], ["H", "2a", 0.3945, 0.411, 0.1583], ["H", "2a", 0.4245, 0.0456, 0.3176], ["H", "2a", 0.4725, 0.4498, 0.9461], ["H", "2a", 0.5113, 0.952, 0.5054], ["O", "2a", -0.0112, 0.4929, 0.4218], ["O", "2a", 0.0318, 0.5798, 0.7411], ["O", "2a", 0.2423, 0.475, 0.62], ["N", "2a", 0.2365, 0.9886, 0.446]], "relaxed_in": "r²SCAN+rVV10", "starting_structure": "a measured one from the Crystallography Open Database"}, "ground_state": {"method": "r²SCAN+rVV10", "program": "our DFT code", "energy_above_hull_meV_per_atom": 186, "magnetic_order": "none"}, "notes_on_the_results": {"notes": ["The remaining notes are on the crystal's structure and ground state.", "Its volume ends 7% smaller than in the measured structure from which it began. The calculation leaves out thermal and zero-point expansion."]}, "run_times": {"this_property": ["Our DFT code, r²SCAN+rVV10 single point with density of states (58 atoms, 48 k-points, 360-point k-mesh for the density of states): 2.0 min on 16 vCPUs (AMD EPYC)."]}}